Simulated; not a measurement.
{"material": "amorphous SiO₂/largely crystalline HfO₂ with an oxide layer of 75% Sn and 25% Ce", "family": "dipole layers between amorphous silica and largely crystalline hafnia", "design": {"dopant": "Sn", "codopant": "Ce", "share": 25}, "added_cations_1e14_per_cm2": {"Ce": 1.81, "Sn": 5.44}, "method": "Learned potentials made this structure. NEP89 quenched the two films, and PET-MAD relaxed them, and then, with every mass set to 25 u, melted the middle of the stack at 5000 K, held it at 3200 K for 4.5 ps, cooled it to 1400 K in 9 ps and then to 100 K, and relaxed it. r²SCAN at 500 eV (PAW, Γ point, dipole correction) then relaxed it for up to 12 steps, towards 0.12 eV/Å. Atoms tagged 0 stayed where the potentials put them, and those tagged 2 moved as one body. The undoped stacks' and crystalline oxides' values were calculated beforehand in the DFT code, with the same PAW files. A threshold shift is the vacuum step of a blank, which is the same stack with a layer of HfO₂, less this stack's.", "check_against_measurements": "This method missed its check: for six elements, differences between mean shifts were 0.32 V off, where 0.25 was allowed and predicting no change gives 0.44. That supports a large change's direction, and not its size. The other quantities are unchecked. No measured shift was compared for Ce. No measured shift was compared for Sn.", "limits": "There is no silicon channel, gate metal or fixed charge, and the layer was put at the interface by hand. The potentials have no explicit long-range electrostatics. PET-MAD's energies favour large dipoles more than r²SCAN's do, so it probably exaggerates differences between layers. The slab's free faces can set its gap. The melt's height is fixed by an assumed volume for each oxide, which the added thickness mostly repeats.", "note": "This is one small glass. Its step scatters from glass to glass by 0.6 to 1.2 V, depending on the layer, so only the mean of many is a prediction. A state's shares are as the DFT code divides it among the atoms, and another division would give other shares.", "zero_of_the_shifts": "The blank only adds HfO₂ to HfO₂, which should shift nothing, yet its vacuum step lies 0.26 ± 0.05 V from that of the stack with no layer, for an unknown cause. So the zero of these shifts is unsure by about that much, and those from the blank were mostly more negative than the measured ones. This layer's mean shift is negative from the blank and positive from the stack with no layer, so the calculation doesn't show which way it moves a threshold.", "threshold_shift_of_all_cells_V": {"mean": -0.17, "standard_error": 0.061, "cells": 120, "mean_from_the_stack_with_no_layer": 0.108}, "left_out_of_the_mean_because": "the gap was under 0.2 eV", "r2SCAN": {"vacuum_step_hafnia_less_silica_eV": -0.88, "slab_gap_eV": 0.032, "highest_filled_state_shares": {"Si": 0.02, "O": 0.62, "Hf": 0.0, "Sn": 0.34, "Ce": 0.01}, "lowest_empty_state_shares": {"Si": 0.0, "O": 0.87, "Hf": 0.02, "Sn": 0.06, "Ce": 0.05}, "threshold_shift_V": -1.032, "largest_force_left_eV_per_angstrom": 0.32, "dopants": {"Ce": {"effective_coordination_number": 5.03, "oxygen_bond_angstrom": 2.231, "share_of_its_oxygens_on_Si": 0.33, "share_of_its_oxygens_on_Hf": 0.75}, "Sn": {"effective_coordination_number": 4.59, "oxygen_bond_angstrom": 2.026, "share_of_its_oxygens_on_Si": 0.46, "share_of_its_oxygens_on_Hf": 0.5}}, "Si_O_Si_bridges": 39, "oxygens_on_one_Si": 18, "O_O_bonds": 0}, "structure_from_the_learned_potentials": {"cell_angstrom": [10.5, 10.5, 30.0], "elements": "Si Si O O O O Si Si O Si Si Si O O Si O O O O O Si Si Si O Si Si O O Si Si O Si O O O O O Si Si O O O O O O O O O O O Si O Si O O O Si O O O Si O O O O O O O O Si Si O O O O O O O O Hf Hf O Hf Hf O O Hf O O Hf Hf O O O Hf O O O O O O O Hf O O Hf Hf Hf Hf O O Hf Hf O O O Hf Hf O O O O O O Hf O O Hf Hf O O O O Hf O O Hf O O O Hf O Hf O Sn O Sn O Sn O O O O O Ce O O Ce Sn O O O O Sn O O O Sn", "tags": "010100010111011111010101011000001110111100011011101101011010000110011010122222112222222112211212121211111112222112212221112122121212211111221111111111111111111111111111", "positions_angstrom": [[0.085, 1.847, 6.522], [1.038, 8.15, 9.525], [5.733, 1.923, 9.185], [2.29, 3.61, 12.143], [9.48, 2.924, 5.891], [9.494, 8.159, 6.462], [8.336, 3.964, 6.518], [0.211, 0.66, 13.745], [6.788, 7.422, 6.232], [3.119, 2.382, 11.505], [6.985, 2.093, 10.233], [2.157, 10.106, 11.703], [6.843, 3.628, 5.943], [6.41, 3.188, 13.495], [4.708, 8.383, 11.527], [6.336, 4.437, 15.894], [4.2, 7.043, 12.327], [3.552, 8.532, 14.528], [8.656, 5.58, 6.413], [7.128, 5.725, 13.772], [0.212, 9.227, 6.813], [6.09, 4.575, 14.296], [4.4, 2.756, 8.79], [4.539, 4.942, 13.995], [8.275, 7.118, 6.894], [8.806, 7.296, 10.001], [8.66, 8.648, 10.848], [4.267, 8.167, 5.451], [3.259, 9.254, 6.201], [3.869, 7.798, 8.569], [1.657, 8.867, 6.09], [5.261, 3.991, 6.204], [6.719, 2.632, 18.623], [7.298, 3.602, 10.773], [6.349, 0.577, 13.918], [4.216, 2.88, 5.579], [6.134, 8.97, 11.83], [5.899, 1.78, 12.923], [8.68, 4.455, 11.102], [3.691, 3.157, 10.163], [1.594, 2.156, 5.973], [10.28, 0.24, 6.326], [2.362, 7.375, 8.997], [4.704, 7.954, 9.928], [1.377, 10.214, 13.079], [8.092, 7.309, 8.514], [8.367, 1.548, 9.574], [1.351, 9.029, 10.812], [4.347, 1.926, 12.468], [3.715, 9.208, 7.771], [6.396, 0.606, 15.599], [8.262, 5.969, 10.734], [5.203, 6.975, 6.13], [7.828, 1.004, 16.183], [8.313, 3.641, 8.098], [5.816, 9.614, 15.948], [4.435, 8.751, 15.881], [0.012, 2.103, 8.124], [10.42, 7.025, 9.786], [4.516, 6.73, 7.57], [3.172, 1.799, 6.25], [5.078, 5.465, 5.504], [3.427, 1.845, 7.861], [9.348, 4.394, 12.538], [9.828, 3.76, 10.126], [3.462, 0.288, 5.694], [4.916, 3.97, 7.816], [3.666, 9.59, 11.774], [6.721, 1.237, 11.59], [9.313, 2.744, 8.992], [8.198, 6.829, 14.334], [0.502, 9.185, 8.432], [0.232, 9.712, 20.64], [4.132, 4.261, 22.736], [1.655, 2.506, 24.494], [4.464, 6.011, 24.548], [9.714, 2.504, 24.549], [1.655, 6.008, 24.495], [0.011, 2.804, 17.275], [6.524, 7.78, 20.424], [3.021, 9.508, 23.021], [6.904, 9.509, 24.493], [5.609, 7.757, 24.123], [0.357, 4.253, 24.124], [4.131, 0.759, 22.737], [1.604, 7.758, 22.536], [0.356, 7.754, 24.123], [4.908, 7.156, 16.041], [5.477, 5.941, 20.564], [0.36, 0.754, 24.124], [8.272, 9.507, 23.021], [5.018, 4.737, 18.233], [0.651, 8.379, 16.259], [9.384, 0.755, 22.736], [1.395, 4.089, 20.471], [6.854, 7.754, 22.536], [8.054, 9.138, 20.97], [1.655, 9.506, 24.494], [2.793, 9.511, 20.882], [6.906, 6.01, 24.496], [5.301, 2.815, 20.688], [7.921, 2.571, 20.919], [1.495, 4.124, 16.94], [0.389, 4.448, 15.194], [2.316, 4.668, 18.792], [1.315, 7.825, 20.465], [6.706, 4.16, 20.333], [3.02, 6.01, 23.022], [5.606, 0.757, 24.124], [4.463, 9.507, 24.548], [6.902, 2.506, 24.493], [3.902, 9.534, 19.091], [0.13, 6.561, 15.814], [9.714, 6.005, 24.546], [1.604, 4.257, 22.538], [5.515, 9.614, 20.436], [8.271, 2.504, 23.022], [8.271, 6.005, 23.021], [4.461, 2.51, 24.549], [0.235, 2.513, 19.988], [2.161, 0.243, 18.679], [2.62, 7.742, 18.985], [9.382, 4.253, 22.737], [7.793, 7.669, 18.754], [3.021, 2.509, 23.021], [6.854, 0.756, 22.537], [2.625, 2.48, 20.944], [5.606, 4.258, 24.125], [1.254, 10.1, 16.852], [6.851, 4.259, 22.538], [0.276, 5.828, 20.514], [1.604, 0.759, 22.536], [9.382, 7.756, 22.734], [6.314, 1.13, 20.301], [10.44, 5.589, 17.573], [7.867, 4.857, 18.564], [4.815, 2.622, 17.663], [8.03, 6.028, 20.892], [4.132, 7.759, 22.735], [9.714, 9.505, 24.548], [1.38, 0.883, 20.392], [10.331, 7.851, 19.043], [3.857, 6.086, 19.286], [4.761, 0.92, 18.793], [9.133, 9.423, 19.325], [3.427, 9.431, 16.966], [7.874, 9.481, 12.495], [9.762, 6.695, 13.971], [9.283, 6.135, 19.202], [0.376, 2.155, 13.221], [3.008, 2.912, 16.867], [10.113, 0.035, 17.957], [7.81, 0.405, 19.063], [2.207, 5.996, 15.977], [8.79, 2.027, 17.9], [5.317, 1.729, 16.005], [5.118, 7.7, 18.759], [6.548, 6.137, 17.213], [2.874, 5.669, 11.332], [7.646, 8.29, 14.009], [8.341, 6.667, 15.987], [2.262, 1.102, 11.036], [1.873, 5.886, 13.147], [0.636, 4.097, 13.31], [0.583, 0.6, 15.32], [9.257, 0.125, 13.224], [2.751, 6.024, 20.969], [3.423, 6.524, 14.437]]}, "structure_after_r2SCAN": {"cell_angstrom": [10.5, 10.5, 30.0], "elements": "Si Si O O O O Si Si O Si Si Si O O Si O O O O O Si Si Si O Si Si O O Si Si O Si O O O O O Si Si O O O O O O O O O O O Si O Si O O O Si O O O Si O O O O O O O O Si Si O O O O O O O O Hf Hf O Hf Hf O O Hf O O Hf Hf O O O Hf O O O O O O O Hf O O Hf Hf Hf Hf O O Hf Hf O O O Hf Hf O O O O O O Hf O O Hf Hf O O O O Hf O O Hf O O O Hf O Hf O Sn O Sn O Sn O O O O O Ce O O Ce Sn O O O O Sn O O O Sn", "tags": "010100010111011111010101011000001110111100011011101101011010000110011010122222112222222112211212121211111112222112212221112122121212211111221111111111111111111111111111", "positions_angstrom": [[0.085, 1.847, 6.522], [1.022, 8.125, 9.508], [5.733, 1.923, 9.185], [1.972, 3.531, 12.064], [9.48, 2.924, 5.891], [9.494, 8.159, 6.462], [8.336, 3.964, 6.518], [0.074, 0.31, 13.858], [6.788, 7.422, 6.232], [2.934, 2.366, 11.438], [6.938, 2.042, 10.291], [2.107, 10.01, 11.75], [6.843, 3.628, 5.943], [6.2, 3.16, 13.464], [4.618, 8.235, 11.523], [6.083, 4.156, 15.94], [4.019, 6.838, 12.126], [2.94, 7.915, 14.758], [8.656, 5.58, 6.413], [6.743, 5.695, 13.95], [0.212, 9.227, 6.813], [5.799, 4.438, 14.367], [4.4, 2.756, 8.79], [4.21, 4.736, 14.162], [8.275, 7.118, 6.894], [8.801, 7.192, 9.981], [8.603, 8.501, 10.891], [4.267, 8.167, 5.451], [3.259, 9.254, 6.201], [3.869, 7.798, 8.569], [1.657, 8.867, 6.09], [5.261, 3.991, 6.204], [5.934, 1.994, 19.075], [7.226, 3.564, 10.803], [5.795, 0.626, 14.084], [4.216, 2.88, 5.579], [6.036, 8.672, 12.084], [5.652, 1.743, 12.93], [8.62, 4.354, 11.136], [3.586, 3.144, 10.134], [1.594, 2.156, 5.973], [10.28, 0.24, 6.326], [2.362, 7.375, 8.997], [4.736, 8.025, 9.898], [1.321, 10.033, 13.136], [8.092, 7.309, 8.514], [8.345, 1.561, 9.621], [1.31, 8.934, 10.846], [4.12, 1.962, 12.455], [3.715, 9.208, 7.771], [5.738, 0.356, 15.701], [8.29, 5.888, 10.773], [5.203, 6.975, 6.13], [7.207, 0.498, 16.36], [8.313, 3.641, 8.098], [5.099, 9.36, 15.827], [3.867, 8.346, 16.028], [0.012, 2.103, 8.124], [10.41, 6.979, 9.736], [4.516, 6.73, 7.57], [3.172, 1.799, 6.25], [5.078, 5.465, 5.504], [3.427, 1.845, 7.861], [9.182, 4.17, 12.614], [9.805, 3.725, 10.17], [3.462, 0.288, 5.694], [4.916, 3.97, 7.816], [3.619, 9.477, 11.857], [6.537, 1.209, 11.644], [9.313, 2.744, 8.992], [7.876, 6.613, 14.68], [0.502, 9.185, 8.432], [-0.44, 8.987, 20.895], [3.442, 3.492, 23.034], [0.966, 1.736, 24.792], [3.775, 5.241, 24.845], [9.025, 1.734, 24.846], [0.966, 5.239, 24.792], [-0.647, 2.05, 17.417], [5.862, 7.039, 20.728], [2.332, 8.738, 23.318], [6.215, 8.74, 24.79], [4.92, 6.987, 24.42], [-0.332, 3.484, 24.421], [3.442, -0.011, 23.035], [0.915, 6.989, 22.833], [-0.332, 6.985, 24.42], [4.483, 6.806, 16.32], [4.869, 5.132, 20.697], [-0.329, -0.016, 24.421], [7.583, 8.737, 23.318], [4.297, 4.097, 18.206], [0.257, 7.779, 16.646], [8.695, -0.014, 23.034], [0.794, 3.356, 20.774], [6.165, 6.985, 22.833], [7.372, 8.459, 21.212], [0.966, 8.737, 24.792], [2.118, 8.744, 21.165], [6.216, 5.24, 24.793], [4.565, 2.166, 20.481], [7.168, 1.759, 21.229], [0.852, 3.358, 17.2], [0.025, 3.975, 15.408], [1.734, 3.826, 19.058], [0.686, 7.093, 20.752], [6.208, 3.499, 20.659], [2.331, 5.241, 23.319], [4.918, -0.013, 24.421], [3.774, 8.738, 24.845], [6.213, 1.737, 24.79], [3.256, 8.774, 19.369], [-0.367, 5.992, 16.225], [9.026, 5.235, 24.843], [0.915, 3.488, 22.835], [4.84, 8.837, 20.772], [7.582, 1.735, 23.32], [7.582, 5.236, 23.318], [3.772, 1.741, 24.847], [-0.367, 1.789, 20.277], [1.532, -0.48, 18.994], [1.968, 6.989, 19.249], [8.692, 3.483, 23.035], [7.152, 6.906, 19.07], [2.332, 1.74, 23.318], [6.165, -0.013, 22.834], [2.054, 1.726, 21.214], [4.917, 3.489, 24.422], [0.696, 9.575, 17.11], [6.162, 3.489, 22.836], [-0.35, 5.071, 20.785], [0.915, -0.01, 22.834], [8.693, 6.986, 23.031], [5.72, 0.249, 20.579], [9.832, 4.819, 17.864], [7.305, 4.041, 18.887], [3.953, 1.955, 18.138], [7.395, 5.259, 21.176], [3.444, 6.99, 23.032], [9.025, 8.735, 24.845], [0.736, 0.133, 20.712], [9.681, 7.118, 19.329], [3.196, 5.335, 19.48], [4.182, 0.1, 19.092], [8.503, 8.716, 19.573], [2.888, 8.883, 17.212], [7.854, 9.069, 12.613], [9.416, 6.25, 14.367], [8.68, 5.385, 19.478], [0.34, 1.862, 13.559], [2.205, 1.942, 17.206], [9.448, -0.633, 18.18], [7.115, -0.338, 19.261], [1.785, 5.326, 16.55], [8.11, 1.35, 18.09], [4.799, 1.42, 16.468], [4.48, 6.987, 19.052], [5.982, 5.549, 17.492], [2.383, 5.725, 11.657], [7.631, 8.156, 14.31], [7.89, 6.351, 16.32], [2.15, 1.001, 11.061], [1.557, 5.538, 13.569], [0.379, 3.79, 13.485], [0.21, -0.045, 15.431], [9.139, -0.091, 13.17], [2.136, 5.248, 21.217], [2.939, 5.939, 15.06]]}, "run_times": ["melt and quench of 2 cells with the learned potential PET-MAD, 64 runs (168 atoms): 2,030 to 7,468 s each on 4 vCPUs (AMD EPYC, Intel Xeon).", "r²SCAN relaxation, 128 runs (168 atoms): 374 to 7,427 s each on 16 vCPUs (AMD EPYC, Intel Xeon).", "HSE06 single point, 3 runs (168 atoms): 549 to 1,929 s each on 16 vCPUs (AMD EPYC, Intel Xeon)."]}